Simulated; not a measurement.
{"formula": "Sr3Ga3Ge2SbO14", "space_group": "P321", "property": "quasiparticle band gap", "method": {"name": "G₀W₀ from r²SCAN, without phonons or spin–orbit coupling, but for the values that name the coupling", "program": "dft", "known_error": "In our tests on 25 oxides such as SnO₂, CaO and LaAlO₃, G₀W₀ from r²SCAN missed 12 measured band gaps by 0.4 eV on average, either way, and lay 0.3 above 13 edges of absorption."}, "notes": ["For the gap with spin–orbit coupling, each band edge is moved as the coupling moves it in r²SCAN.", "Excitons absorb light below this gap: by some tens of meV in a covalent semiconductor, by up to several tenths of an eV in an oxide, and by 1 to 4 eV where molecular ions or separate groups, such as NO₂⁻ or VO₄³⁻, hold them.", "The DFT code gives the quasiparticle levels, and our own scripts extrapolate them in plane waves and k-points and interpolate them onto a denser mesh of k-points.", "Coordinates of k are in the reciprocal axes of the conventional cell."], "values": {"band_gap_eV": 5.95, "gap_type": "indirect, but nearly direct", "valence_top_at": "near k = (0, 0, 0.37)", "conduction_bottom_at": "Γ", "least_direct_gap_eV": 6.02, "least_direct_gap_at": "Γ", "numerical_error_eV": 0.08, "quasiparticle_weight_at_valence_top": 0.78, "quasiparticle_weight_at_conduction_bottom": 0.84, "gap_between_the_same_states_in_r²SCAN_eV": 3.92, "gap_between_the_same_states_with_bare_exchange_eV": 13.5, "band_gap_with_spin_orbit_eV": 5.94, "gap_type_with_spin_orbit": "indirect", "least_direct_gap_with_spin_orbit_eV": 6.03}, "structure": {"cell": {"a": 8.38, "c": 5.13}, "sites": [["Sr", "3e", 0.4284, 0, 0], ["Ga", "3f", 0.7548, 0, 0.5], ["Ge", "2d", "1/3", "2/3", 0.4715], ["Sb", "1a", 0, 0, 0], ["O", "2d", "1/3", "2/3", 0.8059], ["O", "6g", 0.0897, 0.2187, 0.769], ["O", "6g", 0.16, 0.6974, 0.3239]], "relaxed_in": "r²SCAN", "starting_structure": "a calculated one from the Materials Cloud three-dimensional crystals database, as copied in the data set Massive Atomic Diversity"}, "ground_state": {"method": "r²SCAN", "program": "dft", "energy_above_hull_meV_per_atom": 0, "band_gap_eV": 3.92, "band_gap_with_spin_orbit_eV": 3.91, "magnetic_order": "none"}, "notes_on_the_results": {"notes": ["On 18 k-points, with the screening and the empty bands cut off at 100 eV, G₀W₀'s gap is an unconverged 5.57 eV. Extrapolating the mesh, from 9 and 18 points, changes that by 0.00 eV. Extrapolating the basis, by runs with harder PAW files and cutoffs of up to 260 eV on a coarser mesh, and by a remainder that is fitted to higher cutoffs in small cells, changes it by +0.37 eV. An edge lies between the mesh's points, where the correction is interpolated. The numerical error is about ±0.08 eV, mostly from the basis.", "Spin–orbit coupling changes r²SCAN's gap by under 0.02 eV."]}, "run_times": {"this_property": ["G₀W₀@r²SCAN quasiparticle energies with their ground state, 4 runs (23 atoms): from 16 s (2 k-points, 806 bands, 100 eV screening cutoff) to 95 s (2 k-points, 1,615 bands, 165 eV screening cutoff) on 4 vCPUs (AMD EPYC), summing to 3.5 min.", "G₀W₀@r²SCAN quasiparticle energies with their ground state, 2 runs (23 atoms): 39 s (18 k-points, 806 bands, 100 eV screening cutoff) and 85 s (2 k-points, 3,083 bands, 260 eV screening cutoff) on 16 vCPUs (AMD EPYC).", "r²SCAN single point with band energies, 2 runs (23 atoms, 36 k-points): 17 s (bands at 5 k-points) and 17 s (bands at 1 k-point) on 4 vCPUs (AMD EPYC).", "r²SCAN+SOC single point with band energies (23 atoms, 36 k-points, with a search for the band edges over many further k-points): 29 s on 16 vCPUs (AMD EPYC).", "Together these used 57 vCPU-minutes."]}}